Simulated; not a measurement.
{"formula": "AgBO2", "space_group": "Cc", "property": "point defect", "of": {"defect": "N on O's site", "site": ["O", "4a", 0.0832, 0.0366, 0.2938]}, "method": {"name": "HSE06 supercell at one k-point, with the atoms held where r²SCAN left them after a search in PBEsol, and corrected for its size", "program": "VASP 6.6.1, with our DFT code for the band gap and the permittivities, and pydefect 0.10.1 for the correction", "known_error": "Only two deep acceptors' levels were checked, which were 0.06 and 0.13 eV deeper than measured; it binds localised holes less deeply than our study in r²SCAN, by up to 2 eV in the widest gaps."}, "notes": ["Charges from +1 to −1 were calculated, in a supercell of 72 atoms whose images lie 10.4 Å apart. There, at one mean-value k-point, away from Γ, VASP relaxed nine defect structures with PBEsol, and then, with r²SCAN, the best at each charge that the defect held. A relaxation stops, often at its first step in the second functional, once it is predicted to gain under 4 meV more in the first or 8 meV in the second, and that gain is counted. One that runs out of steps may have up to 50 meV left. The size correction (after Kumagai and Oba) uses a static permittivity of 4.4 to 7.5 by axis. Of two sites it is on the one that is lowest at a charge of −1, by 0.04 eV in PBEsol. Its other charges were started only there, and on another site its levels may differ.", "Only the nearest neighbours are listed, so longer bonds may be left out.", "The remaining notes are on the crystal's structure and ground state.", "r²SCAN puts Cu's and Ag's filled d levels too high, so such a compound's gap is typically 0.8 to 1.5 eV too narrow, and can close."], "caution": "Some of these results are doubtful; see the notes after them.", "structure": {"cell": {"a": 4.263, "b": 12.31, "c": 4.413, "beta": 99.51}, "sites": [["Ag", "4a", 0, 0.2405, 0], ["B", "4a", 0.1445, 0.0493, 0.6115], ["O", "4a", 0.0832, 0.0366, 0.2938], ["O", "4a", 0.2612, 0.1445, 0.7315]], "relaxed_in": "r²SCAN", "starting_structure": "a calculated one from the Open Quantum Materials Database"}, "values": {"host_band_gap_eV": 2.77, "stable_charges": [0, -1], "further_charges_may_be_stable": true, "transition_levels": [{"charges": "0/-1", "above_valence_band_eV": 0.86, "below_conduction_band_eV": 1.92}]}, "ground_state": {"method": "r²SCAN", "program": "our DFT code", "energy_above_hull_meV_per_atom": 63, "magnetic_order": "none"}, "notes_on_the_results": {"notes": ["VASP then ran HSE06 on three of the defect's structures and on the perfect cell, with the atoms held. Those are the states that were stable in r²SCAN or might become so, and the hybrid hasn't tested any other charge. The valence-band top is the perfect cell's highest level, moved by r²SCAN's step from its k-point to the true top, and the gap of 2.8 eV is HSE06's by our DFT code.", "As the Fermi level rises through the gap, the defect's charge goes from 0 to −1. (0/−1) lies 0.86 eV above the valence-band top and 1.92 eV below the conduction-band bottom. No positive state was found to be stable in the gap (but no starting structure put a second hole into the first one's distortion).", "Counting from the valence-band top, the study from r²SCAN's energies, in the same gap, has (0/−1) at 1.23 eV. That study's energy at a charge of 0 isn't plain r²SCAN's, whose self-interaction tends to spread a carrier. The trapped hole's energy is taken from its orbital, as calculated in the same structure without that carrier.", "At a charge of −1, it has 2 B at 1.41 Å and 1 Ag at 2.11 Å, where O had 2 B at 1.39 Å, and one Ag atom has moved 0.9 Å towards the defect's site. At a charge of 0, with one unpaired electron and 64% of the atoms' spin on one Ag and one N, it has 2 B at 1.43 Å and 1 Ag at 2.06 Å, where O had 2 B at 1.39 Å, and one Ag atom has moved 0.9 Å towards the defect's site.", "With self-interaction taken out, the study in r²SCAN traps a hole 1.23 eV from the valence-band top, at a charge of 0. Methods can differ by half an eV or more on such a carrier, even on one structure.", "HSE06 often makes so wide a gap too narrow, by a few tenths of an eV or, in the widest, by over 2 eV, so levels may lie further from one edge or both than is given, and one just inside the true gap may be missed.", "The remaining notes are on the crystal's structure and ground state.", "Another structure of this formula, one from the Materials Project in space group Pbcn, lies 63 meV per atom below the crystal."]}, "run_times": {"this_property": ["Our DFT code, r²SCAN single point (8 atoms, 80 k-points): 17 s on 4 vCPUs (AMD EPYC 7R43).", "Our DFT code, HSE06 single point (8 atoms, 80 k-points): 35 s on 16 vCPUs (AMD EPYC).", "Our DFT code, r²SCAN single point with band energies (8 atoms, 240 k-points, bands at 4 k-points): 17 s on 4 vCPUs (AMD EPYC).", "Our DFT code, r²SCAN DFPT Γ-point phonons, permittivity and Born charges with their ground state (8 atoms, 135 k-points, further k-points of its own for the field's response): 34 s on 16 vCPUs (AMD EPYC).", "pydefect, finite-size charge corrections, 16 runs: 2 to 4 s each on 4 vCPUs, summing to 42 s.", "Its runs, timed or not, include those on the perfect crystal, and the semilocal search for the defect's structures."]}}